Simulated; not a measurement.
{"formula": "Ag2AuAlF6", "space_group": "C2/m", "property": "Seebeck coefficient against doping and temperature", "of": {"carriers": "holes"}, "method": {"name": "Boltzmann equation at a constant relaxation time, on HSE06's bands with spin–orbit coupling, as our own script fitted them to its levels and r²SCAN's", "program": "The DFT code and BoltzTraP2 26.3.1", "known_error": "In our only tests with gaps over 1 eV in r²SCAN, on three oxides and TiCoSb, whose gaps reach 2.2 eV, it fell short of all 14 measured coefficients, typically by a third."}, "notes": ["BoltzTraP2 interpolated the bands from 557 k-points that symmetry leaves distinct, and misses further points near the edges by about 1 meV.", "Each mass is that of one parabolic band with as many holes and the same conductivity or Seebeck coefficient.", "The values without an axis are for grains of all orientations side by side. In so low a symmetry the axes are the conductivity's principal ones, which are found anew at each doping and temperature.", "While one sign of carrier conducts, the coefficient depends on how the relaxation time changes with energy, and not on its length. The second set of values has scattering in proportion to the density of states, which in doped crystals missed measurements by more, nearly always falling short, and sometimes had the wrong sign.", "Doping only moves the Fermi level in the static crystal's bands, which is crude at 10²¹ per cm³. Phonon drag and polarons are left out, and whether the crystal can be so doped or so heated isn't calculated.", "The remaining notes are on the crystal's structure and ground state.", "r²SCAN puts Cu's and Ag's filled d levels too high, so such a compound's gap is typically 1 to 2 eV too narrow, and can close."], "caution": "Some of these results are doubtful; see the notes after them.", "structure": {"cell": {"a": 6.937, "b": 8.334, "c": 5.043, "beta": 111.84}, "sites": [["Ag", "4g", 0, 0.1757, 0], ["Au", "2c", 0, 0, 0.5], ["Al", "2d", 0, 0.5, 0.5], ["F", "4i", 0.3141, 0, 0.6873], ["F", "8j", 0.149, 0.3477, 0.7383]], "relaxed_in": "r²SCAN", "starting_structure": "a calculated one from the Alexandria database"}, "values": {"net_doping_per_cm3": [1e+18, 1e+19, 1e+20, 1e+21], "seebeck_coefficient_microvolt_per_K": {"300 K": [776, 577, 380, 190], "600 K": [825, 626, 428, 228], "900 K": [838, 640, 441, 240]}, "seebeck_coefficient_with_scattering_by_density_of_states_microvolt_per_K": {"300 K": [706, 508, 314, 151], "600 K": [823, 625, 428, 238], "900 K": [862, 664, 465, 269]}, "seebeck_coefficient_by_axis_microvolt_per_K": {"best conducting": {"300 K": [767, 569, 372, 182], "600 K": [818, 619, 421, 221], "900 K": [832, 634, 435, 234]}, "second": {"300 K": [758, 560, 363, 226], "600 K": [849, 650, 452, 250], "900 K": [854, 656, 457, 255]}, "third": {"300 K": [820, 622, 424, 172], "600 K": [814, 616, 417, 218], "900 K": [834, 636, 437, 237]}}, "conductivity_over_relaxation_time_1e18_per_ohm_m_s": {"300 K": [0.009, 0.09, 0.89, 8.3], "600 K": [0.0067, 0.067, 0.67, 6.4], "900 K": [0.0054, 0.054, 0.54, 5.2]}, "conductivity_over_relaxation_time_by_axis_1e18_per_ohm_m_s": {"best conducting": {"300 K": [0.016, 0.16, 1.6, 15], "600 K": [0.011, 0.11, 1.1, 11], "900 K": [0.0089, 0.089, 0.89, 8.5]}, "second": {"300 K": [0.0056, 0.056, 0.55, 5.3], "600 K": [0.005, 0.05, 0.5, 5.0], "900 K": [0.0044, 0.044, 0.44, 4.3]}, "third": {"300 K": [0.0051, 0.051, 0.51, 4.8], "600 K": [0.0037, 0.037, 0.37, 3.4], "900 K": [0.0029, 0.029, 0.29, 2.7]}}, "fermi_level_below_the_valence_band_top_eV": {"300 K": [-0.17, -0.11, -0.05, 0.02], "600 K": [-0.4, -0.28, -0.16, -0.03], "900 K": [-0.63, -0.46, -0.28, -0.09]}, "conductivity_mass_in_electron_masses": {"300 K": [3.1, 3.1, 3.2, 3.4], "600 K": [4.2, 4.2, 4.2, 4.4], "900 K": [5.2, 5.2, 5.2, 5.5]}, "seebeck_mass_in_electron_masses": {"300 K": [8.9, 8.9, 8.9, 8.8], "600 K": [6.5, 6.5, 6.5, 6.1], "900 K": [4.8, 4.8, 4.8, 4.5]}, "highest_power_factor_over_relaxation_time_1e10_W_per_m_K2_s": {"300 K": 30, "600 K": 33, "900 K": 30}, "doping_at_that_power_factor_per_cm3": {"300 K": 1e+21, "600 K": 1e+21, "900 K": 1e+21}, "seebeck_coefficient_at_that_power_factor_microvolt_per_K": {"300 K": 190, "600 K": 228, "900 K": 240}, "gap_of_these_bands_eV": 2.96}, "ground_state": {"method": "r²SCAN", "program": "dft", "energy_above_hull_meV_per_atom": 47, "magnetic_order": "none"}, "notes_on_the_results": {"notes": ["The bands are r²SCAN's, corrected by a fit to HSE06's own levels at 73 k-points. Near the edges the fit misses a point that is left out of it by about 20 meV, on average.", "The bands have a gap of 2.96 eV, against a gap of 1.78 eV in r²SCAN with spin–orbit coupling.", "Within 0.3 eV of their top, the valence bands have maxima at a point near k = (0.17, 1, −0.38) (2 valleys), at a point near k = (0.21, 0.01, 0.19) (2 valleys, 0.02 eV lower), at the zone-boundary point k = (1, 0, −0.5) (one valley, 0.06 eV lower) and at the zone-boundary point k = (1, 0, −0.5) (one valley, 0.29 eV lower). Here k is in the reciprocal axes of the conventional cell. Valleys with a barrier of under 15 meV between them count as one.", "The highest power factor is sought among the dopings of 10¹⁷ to 10²¹ per cm³ that give the coefficient the carriers' own sign, and leave the Fermi level within 0.5 eV of the gap. At 300, 600 and 900 K it is still rising at one of those limits."]}, "run_times": {"this_property": ["r²SCAN+SOC single point with band energies, 8 runs (10 atoms, 80 k-points): from 10 s (bands at 11 k-points) to 35 s (bands at 145 k-points) on 16 vCPUs, summing to 2.9 min.", "Gaussian-process model of a hybrid's correction to the bands, 4 runs: 1 to 2 s each on 4 vCPUs (AMD EPYC), summing to 5 s.", "HSE06+SOC single point with band energies, 3 runs (10 atoms, 24 k-points, light settings): from 48 s (bands at 19 k-points) to 75 s (bands at 24 k-points) on 16 vCPUs (Intel Xeon), summing to 3.2 min.", "BoltzTraP2, band interpolation and Boltzmann transport (10 atoms, 6 bands, 557 irreducible k-points): 6 s on 4 vCPUs (AMD EPYC).", "BoltzTraP2, band interpolation and search for valleys (10 atoms, 6 bands, 557 irreducible k-points): 4 s on 4 vCPUs (AMD EPYC).", "Together these used 98 vCPU-minutes."]}}